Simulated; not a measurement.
{"formula": "Ca2LaBiN", "space_group": "P4/mmm", "property": "optical response and colour of a metal", "method": {"name": "r²SCAN+rVV10", "program": "dft", "known_error": "In our tests on 21 metals, its reflectance near 633 nm missed the measured one by 4 percentage points in the median, but by 19 to 28 in copper, TiN and AuAl₂, and in an earlier test by 38 in VN."}, "notes": ["The spectrum is that of independent particles, without local fields or spin–orbit coupling. The free electrons' damping isn't calculated, but taken as 0.1 eV. The transitions between bands are smeared by 0.1 eV, and their lifetimes, which would smooth peaks and dips, are left out.", "A reflectance is a flat surface's at normal incidence, and the colour is that of its mirror reflection in daylight. They and ε are means over polarisations. The film is free-standing and has that mean ε, and the sunlight is AM1.5G. The sphere is far smaller than the wavelength, and a value for a range is a mean over photon energy. The dip is the lowest clear local minimum from 390 to 750 nm, and its place is only rough.", "r²SCAN+rVV10 misplaces the f levels of La, so the transitions from or to them are unreliable.", "The lowest plasmon is taken as the first energy at which ε₁ rises through zero with an ε₂ under 2, or under 5 if that zero is sharp. The strongest peak of energy loss can lie far higher. Over 8 eV ε₁ often grazes zero, so the plasmon can be many eV wide, and another zero could have counted. Its energy hasn't been tested against measurement."], "values": {"unscreened_plasma_energy_of_free_electrons_eV": 3.39, "least_unscreened_plasma_energy_over_polarisations_eV": 3.18, "polarisation_of_plasmon_and_onset": "none, as they are those of the mean ε", "lowest_plasmon_eV": 10.83, "interband_onset_eV": null, "reflectance_percent": {"450 nm": 32, "550 nm": 24, "633 nm": 19, "650 nm": 18}, "permittivity_at_633_nm": {"ε1": 5.5, "ε2": 2.4}, "dip_in_reflectance": {"wavelength_nm": 740, "reflectance_percent": 14}, "interband_ε2": {"0.5 eV": 17, "0.75 eV": 13, "1 eV": 6.6, "1.25 eV": 4.4, "1.5 eV": 3.1, "2 eV": 2.3, "3 eV": 8.6, "5 eV": 6.5}, "colour_CIELAB": {"L*": 56, "a*": -2, "b*": -12, "C*": 12}, "sunlight_absorbed_by_an_opaque_piece_percent": 65, "daylight_through_a_10_nm_film_percent": 67, "width_of_hyperbolic_range_eV": 0.0, "absorption_of_a_small_sphere_in_water_um2_per_um3": {"400 to 700 nm": 7.1, "700 to 1350 nm": 17}, "mean_interband_ε2_from_800_to_2500_nm": 8.5}, "structure": {"cell": {"a": 4.929, "c": 5.022}, "sites": [["Ca", "2e", 0, 0.5, 0.5], ["La", "1a", 0, 0, 0], ["Bi", "1c", 0.5, 0.5, 0], ["N", "1b", 0, 0, 0.5]], "relaxed_in": "r²SCAN+rVV10", "starting_structure": "a calculated one from the Alexandria database"}, "ground_state": {"method": "r²SCAN+rVV10", "program": "dft", "energy_above_hull_meV_per_atom": 59, "magnetic_order": "none"}, "notes_on_the_results": {"notes": ["The free electrons' plasma energy is 3.39 eV (3.5 across c and 3.2 along c). The mean ε₁ first rises through zero at 1.42 eV, but with an ε₂ of 3.8 that is too damped to count as a plasmon. With such a loss a zero counts only if its width is under a fifth of its energy, and this one's width is 0.68 eV. The lowest zero that is sharp, or has little loss, is the plasmon at 10.83 eV.", "Up to 8 eV, the mean ε₂ of the transitions between bands has a local peak of 18 at 4.2 eV. It is already over 1 at 0.3 eV, the lowest energy that is looked at, so no onset is given. A clear window, in which it stays under 1 just above the plasmon, is looked for only where the plasmon lies under 5 eV.", "Between 0.5 and 5 eV, a small sphere of it in water absorbs with its most prominent peak at 1.27 eV, where its cross-section for each volume is 24 μm² per μm³ and ε is −0.93 + 3.7i for the polarisation that absorbs most. By 5 eV that cross-section has risen further, to 76. The sphere's plasmon needs ε₁ near −3.5 and a small ε₂.", "From 7.62 eV to 8 eV, the highest that is looked at, ε₁ is negative for one polarisation and positive for another, and that is the widest of several such stretches. But to count as hyperbolic it has to be larger in size than ε₂ in both, and no such range is 0.05 eV wide. Within that stretch it comes nearest at 7.72 eV, where ε is 0.20 + 2.8i across c and −2.1 + 3.9i along c."]}, "run_times": {"this_property": ["r²SCAN+rVV10 single point with independent-particle optics (5 atoms, 490 k-points, 245-point k-mesh for the optics, 86 bands, k·p interpolation between the k-points): 36 s on 4 vCPUs (AMD EPYC)."]}}